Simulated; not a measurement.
{"material": "amorphous SiO₂/largely crystalline HfO₂ with an oxide layer of 50% B and 50% Lu", "family": "dipole layers between amorphous silica and largely crystalline hafnia", "design": {"dopant": "B", "codopant": "Lu", "share": 50}, "added_cations_1e14_per_cm2": {"B": 3.63, "Lu": 3.63}, "method": "Learned potentials made this structure. NEP89 quenched the two films, and PET-MAD relaxed them, and then, with every mass set to 25 u, melted the middle of the stack at 5000 K, held it at 3200 K for 4.5 ps, cooled it to 1400 K in 9 ps and then to 100 K, and relaxed it. r²SCAN at 500 eV (PAW, Γ point, dipole correction) then relaxed it for up to 12 steps, towards 0.12 eV/Å. Atoms tagged 0 stayed where the potentials put them, and those tagged 2 moved as one body. The undoped stacks' and crystalline oxides' values were calculated beforehand in the DFT code, with the same PAW files. A threshold shift is the vacuum step of a blank, which is the same stack with a layer of HfO₂, less this stack's.", "check_against_measurements": "This method missed its check: for six elements, differences between mean shifts were 0.32 V off, where 0.25 was allowed and predicting no change gives 0.44. That supports a large change's direction, and not its size. The other quantities are unchecked. No measured shift was compared for B. No measured shift was compared for Lu.", "limits": "There is no silicon channel, gate metal or fixed charge, and the layer was put at the interface by hand. The potentials have no explicit long-range electrostatics. PET-MAD's energies favour large dipoles more than r²SCAN's do, so it probably exaggerates differences between layers. The slab's free faces can set its gap. The melt's height is fixed by an assumed volume for each oxide, which the added thickness mostly repeats.", "note": "This is one small glass. Its step scatters from glass to glass by 0.6 to 1.2 V, depending on the layer, so only the mean of many is a prediction. A state's shares are as the DFT code divides it among the atoms, and another division would give other shares.", "zero_of_the_shifts": "The blank only adds HfO₂ to HfO₂, which should shift nothing, yet its vacuum step lies 0.26 ± 0.05 V from that of the stack with no layer, for an unknown cause. So the zero of these shifts is unsure by about that much, and those from the blank were mostly more negative than the measured ones. This layer's mean shift is negative from the blank and positive from the stack with no layer, so the calculation doesn't show which way it moves a threshold.", "threshold_shift_of_all_cells_V": {"mean": -0.141, "standard_error": 0.079, "cells": 125, "mean_from_the_stack_with_no_layer": 0.133}, "r2SCAN": {"vacuum_step_hafnia_less_silica_eV": -0.827, "slab_gap_eV": 3.941, "highest_filled_state_shares": {"Si": 0.01, "O": 0.92, "Hf": 0.0, "B": 0.02, "Lu": 0.06}, "lowest_empty_state_shares": {"Si": 0.0, "O": 0.41, "Hf": 0.57, "B": 0.0, "Lu": 0.01}, "threshold_shift_V": -0.952, "largest_force_left_eV_per_angstrom": 0.995, "dopants": {"B": {"effective_coordination_number": 2.95, "oxygen_bond_angstrom": 1.374, "share_of_its_oxygens_on_Si": 0.36, "share_of_its_oxygens_on_Hf": 0.27}, "Lu": {"effective_coordination_number": 5.06, "oxygen_bond_angstrom": 2.19, "share_of_its_oxygens_on_Si": 0.43, "share_of_its_oxygens_on_Hf": 0.52}}, "Si_O_Si_bridges": 39, "oxygens_on_one_Si": 18, "O_O_bonds": 0}, "structure_from_the_learned_potentials": {"cell_angstrom": [10.5, 10.5, 29.0], "elements": "Si O O Si O O O O O O O O O O Si O O O O Si O Si O Si O O O Si O O Si O Si Si O O O O O Si O O Si Si Si Si Si O O O O O O Si Si O O O Si Si Si Si O O O O O O Si Si O O O O O Hf O O Hf Hf O O O Hf Hf O Hf O Hf O O Hf O O O O O O O O O O Hf Hf O Hf O Hf Hf Hf O O Hf O O O O O O O O Hf O O O O O O Hf O O Hf O Hf Hf O Hf O Hf Hf Hf O O O B O O O B O O O O O Lu Lu B O O O Lu Lu O B", "tags": "01100000110010110111111101010010011001101110101111100110110000110000011012222112121222122211122222122121112111112111221112112121122211112221212211111111111111111111", "positions_angstrom": [[5.218, 5.362, 8.197], [10.455, 5.098, 10.276], [8.003, 4.086, 9.781], [4.324, 3.213, 6.308], [1.137, 1.319, 6.124], [6.629, 0.207, 6.326], [0.399, 10.289, 8.278], [4.559, 6.758, 7.638], [2.833, 8.354, 11.513], [4.845, 3.544, 14.12], [2.836, 3.386, 5.666], [2.194, 7.564, 6.854], [0.658, 8.432, 10.349], [7.838, 1.337, 8.444], [2.577, 3.055, 9.365], [8.532, 6.616, 10.062], [4.456, 1.588, 6.437], [8.872, 9.48, 9.523], [8.915, 9.604, 14.524], [9.357, 4.758, 16.371], [5.556, 5.091, 9.767], [3.876, 8.864, 10.401], [5.187, 9.546, 13.453], [7.306, 6.525, 15.168], [0.028, 6.51, 5.706], [7.917, 5.473, 16.188], [10.154, 7.907, 7.859], [1.267, 8.678, 11.878], [5.563, 3.87, 5.432], [4.366, 4.037, 7.731], [3.542, 2.733, 14.554], [4.326, 9.26, 6.486], [7.028, 4.199, 6.134], [9.04, 5.293, 9.336], [1.119, 10.174, 12.398], [3.38, 8.829, 8.85], [7.637, 2.713, 6.342], [4.388, 10.405, 10.87], [6.393, 5.69, 14.119], [1.472, 2.885, 6.403], [6.503, 4.065, 12.091], [7.997, 8.558, 12.557], [4.627, 10.41, 14.696], [0.607, 7.782, 6.536], [1.364, 4.543, 10.809], [0.201, 0.11, 6.657], [8.243, 0.469, 9.768], [1.431, 2.874, 10.636], [5.904, 0.675, 15.305], [10.002, 3.989, 15.133], [7.269, 3.15, 14.667], [1.792, 2.91, 7.994], [9.182, 0.542, 6.345], [6.518, 3.928, 10.463], [5.058, 1.081, 9.841], [9.522, 5.233, 7.755], [6.791, 0.182, 10.536], [3.629, 1.905, 9.576], [10.381, 8.952, 9.091], [7.81, 1.194, 6.842], [5.103, 0.162, 6.878], [3.623, 8.076, 7.425], [5.922, 2.446, 10.146], [9.182, 1.304, 10.705], [5.194, 0.178, 8.486], [0.514, 9.245, 5.822], [6.644, 5.122, 7.429], [0.252, 3.848, 5.93], [9.777, 5.136, 6.168], [6.343, 4.085, 13.725], [2.65, 4.665, 9.79], [8.309, 4.967, 5.446], [8.977, 3.615, 17.468], [5.513, 8.527, 21.743], [5.514, 5.808, 21.559], [2.016, 7.062, 23.14], [2.015, 5.809, 21.559], [7.798, 0.332, 17.371], [9.055, 3.464, 19.443], [5.511, 1.807, 23.132], [7.786, 1.863, 19.524], [3.761, 0.514, 23.497], [3.465, 9.872, 19.872], [7.262, 9.645, 22.029], [0.263, 4.4, 22.046], [2.01, 3.282, 21.75], [3.519, 8.878, 18.08], [7.259, 2.954, 23.566], [9.01, 1.807, 23.135], [9.012, 3.285, 21.754], [9.168, 4.774, 13.045], [3.907, 3.572, 17.909], [0.227, 4.38, 19.988], [7.262, 8.209, 23.563], [2.006, 0.558, 21.546], [9.016, 5.813, 21.565], [9.009, 0.56, 21.546], [2.014, 8.529, 21.742], [10.084, 2.585, 13.307], [0.26, 2.954, 23.568], [5.511, 0.556, 21.545], [3.947, 7.164, 19.208], [3.762, 4.397, 22.039], [9.321, 7.751, 19.698], [2.03, 10.345, 17.8], [7.135, 8.766, 17.633], [3.764, 8.21, 23.561], [2.194, 5.92, 19.296], [7.062, 1.885, 16.277], [1.955, 0.884, 19.505], [0.007, 9.568, 19.984], [5.268, 5.0, 17.703], [5.513, 7.061, 23.142], [7.398, 9.734, 19.883], [5.372, 9.638, 18.009], [3.548, 1.113, 14.136], [7.259, 0.512, 23.502], [3.766, 5.766, 23.514], [3.553, 1.973, 19.158], [10.299, 0.62, 15.712], [2.345, 3.444, 13.711], [3.763, 9.645, 22.025], [0.045, 1.697, 19.226], [0.482, 7.618, 12.785], [7.264, 5.766, 23.519], [0.626, 8.962, 15.367], [9.014, 8.532, 21.751], [0.479, 6.935, 19.417], [9.033, 0.304, 19.136], [5.513, 3.281, 21.747], [0.271, 5.766, 23.522], [2.009, 1.807, 23.133], [7.318, 4.555, 19.924], [5.692, 5.843, 19.387], [6.241, 9.267, 11.834], [9.128, 8.816, 18.027], [0.264, 9.647, 22.027], [0.258, 0.512, 23.502], [9.016, 7.064, 23.147], [1.177, 7.026, 15.756], [7.262, 4.399, 22.044], [3.157, 2.564, 16.128], [3.76, 2.955, 23.563], [0.267, 8.21, 23.561], [2.004, 4.779, 13.556], [7.248, 7.201, 18.97], [3.881, 4.611, 19.899], [3.675, 9.647, 15.778], [9.693, 3.766, 13.791], [8.586, 7.223, 14.331], [5.713, 2.32, 17.586], [5.255, 8.044, 10.691], [2.326, 7.419, 17.245], [2.253, 4.644, 17.842], [5.745, 0.91, 19.327], [0.302, 1.478, 11.852], [8.52, 8.519, 13.837], [1.588, 5.13, 12.275], [10.338, 6.006, 16.715], [2.038, 5.702, 14.531], [9.328, 6.532, 12.056], [1.899, 0.494, 15.826], [6.659, 7.768, 15.968], [10.082, 9.891, 15.241]]}, "structure_after_r2SCAN": {"cell_angstrom": [10.5, 10.5, 29.0], "elements": "Si O O Si O O O O O O O O O O Si O O O O Si O Si O Si O O O Si O O Si O Si Si O O O O O Si O O Si Si Si Si Si O O O O O O Si Si O O O Si Si Si Si O O O O O O Si Si O O O O O Hf O O Hf Hf O O O Hf Hf O Hf O Hf O O Hf O O O O O O O O O O Hf Hf O Hf O Hf Hf Hf O O Hf O O O O O O O O Hf O O O O O O Hf O O Hf O Hf Hf O Hf O Hf Hf Hf O O O B O O O B O O O O O Lu Lu B O O O Lu Lu O B", "tags": "01100000110010110111111101010010011001101110101111100110110000110000011012222112121222122211122222122121112111112111221112112121122211112221212211111111111111111111", "positions_angstrom": [[5.218, 5.362, 8.197], [10.435, 5.125, 10.183], [7.968, 4.101, 9.735], [4.324, 3.213, 6.308], [1.137, 1.319, 6.124], [6.629, 0.207, 6.326], [0.399, 10.289, 8.278], [4.559, 6.758, 7.638], [2.951, 8.282, 11.42], [5.209, 4.032, 14.254], [2.836, 3.386, 5.666], [2.194, 7.564, 6.854], [0.584, 8.41, 10.419], [7.838, 1.337, 8.444], [2.489, 2.986, 9.418], [8.528, 6.685, 9.918], [4.456, 1.588, 6.437], [8.865, 9.487, 9.48], [9.431, 9.951, 13.94], [9.641, 5.27, 16.038], [5.531, 5.131, 9.756], [4.002, 8.858, 10.349], [5.694, 9.842, 13.278], [7.53, 6.99, 15.037], [0.028, 6.51, 5.706], [8.191, 6.0, 16.105], [10.154, 7.907, 7.859], [1.464, 8.795, 11.839], [5.563, 3.87, 5.432], [4.366, 4.037, 7.731], [3.935, 3.119, 14.342], [4.326, 9.26, 6.486], [7.028, 4.199, 6.134], [8.993, 5.302, 9.295], [1.468, 10.337, 12.185], [3.38, 8.829, 8.85], [7.637, 2.713, 6.342], [4.471, 10.379, 10.844], [6.625, 6.161, 13.981], [1.472, 2.885, 6.403], [6.448, 4.23, 12.027], [8.343, 8.631, 12.28], [5.215, 10.841, 14.446], [0.607, 7.782, 6.536], [1.282, 4.506, 10.807], [0.201, 0.11, 6.657], [8.32, 0.509, 9.756], [1.324, 2.839, 10.675], [6.478, 1.115, 15.026], [10.21, 5.018, 14.538], [7.682, 3.672, 14.486], [1.792, 2.91, 7.994], [9.182, 0.542, 6.345], [6.49, 3.973, 10.436], [5.034, 1.103, 9.833], [9.522, 5.233, 7.755], [6.878, 0.265, 10.52], [3.573, 1.871, 9.608], [10.381, 8.952, 9.091], [7.81, 1.194, 6.842], [5.103, 0.162, 6.878], [3.623, 8.076, 7.425], [5.87, 2.488, 10.154], [9.324, 1.263, 10.69], [5.194, 0.178, 8.486], [0.514, 9.245, 5.822], [6.644, 5.122, 7.429], [0.252, 3.848, 5.93], [9.777, 5.136, 6.168], [6.642, 4.551, 13.603], [2.611, 4.59, 9.845], [8.309, 4.967, 5.446], [9.354, 3.89, 16.894], [5.987, 9.036, 21.284], [5.988, 6.317, 21.1], [2.49, 7.571, 22.681], [2.489, 6.318, 21.1], [8.394, 0.794, 16.928], [9.514, 3.918, 18.964], [5.985, 2.316, 22.673], [8.223, 2.34, 19.053], [4.235, 1.023, 23.038], [3.949, 10.363, 19.416], [7.736, 10.154, 21.57], [0.737, 4.908, 21.587], [2.484, 3.791, 21.291], [3.994, 9.347, 17.627], [7.734, 3.463, 23.107], [9.484, 2.316, 22.676], [9.487, 3.794, 21.294], [8.785, 5.203, 12.653], [4.314, 4.044, 17.519], [0.645, 4.869, 19.512], [7.736, 8.718, 23.103], [2.48, 1.067, 21.086], [9.491, 6.322, 21.106], [9.484, 1.069, 21.087], [2.489, 9.038, 21.283], [10.008, 3.198, 13.038], [0.734, 3.462, 23.109], [5.985, 1.065, 21.086], [4.458, 7.657, 18.732], [4.237, 4.906, 21.58], [9.793, 8.182, 19.294], [2.468, 10.781, 17.372], [7.581, 9.289, 17.31], [4.238, 8.719, 23.102], [2.679, 6.445, 18.806], [7.574, 2.421, 16.057], [2.365, 1.327, 19.063], [0.53, 10.106, 19.539], [5.692, 5.46, 17.264], [5.988, 7.57, 22.682], [7.842, 10.215, 19.44], [5.832, 10.178, 17.623], [4.132, 1.531, 13.85], [7.734, 1.021, 23.042], [4.24, 6.274, 23.054], [3.941, 2.465, 18.786], [10.967, 1.059, 14.616], [2.762, 3.76, 13.422], [4.238, 10.154, 21.566], [0.489, 2.193, 18.729], [0.717, 7.845, 12.9], [7.738, 6.274, 23.06], [1.007, 9.315, 15.153], [9.488, 9.04, 21.292], [1.006, 7.48, 19.113], [9.495, 0.774, 18.738], [5.987, 3.79, 21.288], [0.745, 6.275, 23.063], [2.484, 2.316, 22.674], [7.81, 5.043, 19.447], [6.173, 6.315, 18.919], [6.499, 9.222, 11.64], [9.594, 9.268, 17.659], [0.739, 10.156, 21.568], [0.732, 1.021, 23.043], [9.49, 7.573, 22.688], [1.448, 7.319, 15.47], [7.736, 4.908, 21.585], [3.419, 2.845, 15.869], [4.235, 3.464, 23.103], [0.742, 8.719, 23.102], [2.193, 5.033, 13.383], [7.701, 7.687, 18.587], [4.327, 5.107, 19.438], [4.212, 10.055, 15.476], [9.596, 4.391, 13.409], [8.878, 7.655, 14.314], [6.107, 2.796, 17.235], [5.378, 8.037, 10.563], [2.704, 7.849, 16.862], [2.696, 5.145, 17.367], [6.082, 1.393, 18.93], [0.225, 1.543, 12.124], [8.904, 8.779, 13.542], [1.392, 5.261, 12.222], [10.684, 6.374, 16.665], [2.391, 5.992, 14.297], [9.64, 6.811, 11.747], [2.412, 0.799, 15.374], [6.827, 8.241, 15.762], [10.62, 10.22, 14.622]]}, "run_times": ["melt and quench of 2 cells with the learned potential PET-MAD, 64 runs (164 atoms): 3,859 to 5,714 s each on 4 vCPUs (AMD EPYC, Intel Xeon).", "r²SCAN relaxation, 127 runs (164 atoms): 118 to 786 s each on 16 vCPUs (AMD EPYC, Intel Xeon).", "HSE06 single point, 4 runs (164 atoms): 453 to 815 s each on 16 vCPUs (AMD EPYC, Intel Xeon)."]}